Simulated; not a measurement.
{"formula": "SrTa2O6", "space_group": "C2/m", "property": "surface energy and band edges", "of": {"face": "(0 1 0)", "termination": "SrTa2O6, with SrTa2O6 at 1.93 Å beneath it as cut"}, "method": {"name": "r²SCAN on a slab, with HSE06 for the band edges that are marked so", "program": "dft", "known_error": "In our tests on ten faces, ionisation energies were on average 0.4 eV off in HSE06 and 0.8 in r²SCAN, and up to 1.1 and 1.7 too low (MgO), and seven faces' affinities 0.3 and 0.4 eV off on average, and up to 0.9 and 1.2; the surface energy is untested."}, "notes": ["The band edges are the crystal's own, and leave out the face's states in the gap.", "The cut breaks 5.8 Sr–O (2.52 Å) and 5.8 Ta–O (2.01 Å) bonds per nm², for the two new faces together.", "The slab is bare and stoichiometric. A learned potential (PET-OMat) chose its cut and starting positions, from which r²SCAN relaxed it, with its middle held. A reconstruction may have been missed.", "The values leave out spin–orbit coupling.", "The remaining notes are on the crystal's structure and ground state.", "In a wide-gap oxide of Ti, V, Nb, Ta, Mo or W, the gap in r²SCAN is typically 0 to 15% below the measured edge of absorption, by our tests."], "structure": {"cell": {"a": 9.982, "b": 3.864, "c": 7.558, "beta": 114.86}, "sites": [["Sr", "2a", 0, 0, 0], ["Ta", "4i", 0.1762, 0, 0.6171], ["O", "4i", 0.0129, 0, 0.6752], ["O", "4i", 0.3005, 0, 0.4363], ["O", "4i", 0.3258, 0, 0.8604]], "relaxed_in": "r²SCAN", "starting_structure": "a calculated one from the Alexandria database", "slab": {"atoms": 81, "thickness_A": 17.4, "surface_cell": {"a": 7.56, "b": 9.66, "gamma": 69.6}}}, "values": {"surface_energy_J_per_m2": 1.02, "ionisation_energy_eV": 6.97, "electron_affinity_eV": 2.27, "ionisation_energy_hse06_eV": 7.72, "electron_affinity_hse06_eV": 1.92, "gap_at_face_eV": 4.22, "filled_surface_states_above_valence_top_eV": 0.48, "tensile_surface_stress_averaged_over_directions_N_per_m": 1.3, "outer_atoms_move_out_from_slab_middle_A": {"Sr": -0.11, "Ta": -0.1, "O": {"least": -0.04, "greatest": 0.28}}}, "ground_state": {"method": "r²SCAN", "program": "dft", "energy_above_hull_meV_per_atom": 54, "magnetic_order": "none"}, "notes_on_the_results": {"notes": ["The remaining notes are on the crystal's structure and ground state.", "The crystal lies 54 meV per atom above another structure of this formula, a measured one (COD 1534928) in space group Pnma."]}, "run_times": {"this_property": ["The learned potential PET-OMat, first guess at the structure, which DFT may not use (9 atoms): 9 s on 4 vCPUs (Intel Xeon).", "The learned potential PET-OMat, screening and relaxations of candidate slabs, 3 runs (at most 128 atoms): from 55 s (1 face) to 7.5 min (13 faces) on 16 vCPUs (AMD EPYC), summing to 9.8 min.", "r²SCAN relaxation in a fixed cell, 6 runs (cell with vacuum): from 11 s (27 atoms, 10 k-points, 5 steps) to 34 s (81 atoms, 6 k-points, 9 steps) on 16 vCPUs (AMD EPYC), summing to 2.2 min.", "r²SCAN single point, 7 runs: from 8 s (9 atoms, 84 k-points) to 31 s (54 atoms, 4 k-points, cell with vacuum) on 4 vCPUs (AMD EPYC), summing to 1.9 min.", "r²SCAN single point, 5 runs (cell with vacuum): from 8 s (27 atoms, 12 k-points) to 20 s (81 atoms, 9 k-points) on 16 vCPUs (AMD EPYC), summing to 80 s.", "r²SCAN single point with band energies, 3 runs (cell with vacuum): from 24 s (45 atoms, 18 k-points, bands at 21 k-points) to 51 s (81 atoms, 9 k-points, bands at 17 k-points) on 16 vCPUs (AMD EPYC), summing to 1.9 min.", "r²SCAN single point with band energies, 2 runs (9 atoms, bands at 1 k-point): 6 s (36 k-points) and 6 s (81 k-points) on 4 vCPUs (AMD EPYC).", "HSE06 single point with band energies (9 atoms, 36 k-points, bands at 4 k-points): 9 s on 16 vCPUs (AMD EPYC).", "HSE06 single point, 3 runs (cell with vacuum): from 37 s (27 atoms, 6 k-points) to 73 s (54 atoms, 4 k-points) on 16 vCPUs (AMD EPYC), summing to 2.5 min.", "Together these used 4.9 vCPU-hours.", "These runs were for 3 cuts of its faces together."]}}